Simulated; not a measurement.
{"formula": "SrRu2P2", "space_group": "I4/mmm", "property": "relaxed structure and formation energy", "method": {"name": "r²SCAN", "program": "dft", "known_error": "On compounds other than oxides and halides in our tests, it missed measured formation enthalpies by 0.06 eV per atom and volumes by 1.6% on average. Its competing phases and elements may have used any of our builds. Put on one zero, their energies agreed within 0.13 meV per atom in nine of ten, but about one magnetic run in fifty ended in another state."}, "notes": ["A learned potential took the relaxation's first steps, and DFT finished it. No distortion of lower symmetry was looked for, except any that an order of spins or orbitals brings, so the crystal may be unstable against one.", "The hull is built from a list of measured and predicted phases of these elements, in the same method. Most of those were relaxed by a learned potential and then loosely by DFT, which in a few left the potential's cell as it was.", "In our tests the cohesive energies of 22 transition metals missed by 0.4 eV per atom on average, and a compound carries its elements' errors in proportion.", "The states at the Fermi level are averaged over about 0.1 eV.", "The formation energy is relative to fcc Sr (ferromagnetic in r²SCAN, unlike the real metal; the moments lower that metal by about 8 meV per Sr atom), hcp Ru and black P (measured enthalpies usually start from red P or else from white P, which lies higher).", "Our list of phases has no other structure of this formula, so none was compared."], "structure": {"cell": {"a": 4.032, "c": 11.32}, "sites": [["Sr", "2a", 0, 0, 0], ["Ru", "4d", 0, 0.5, 0.25], ["P", "4e", 0, 0, 0.3497]], "relaxed_in": "r²SCAN", "before_relaxation": {"source": "a calculated one from the Materials Project", "space_group": "I4/mmm", "cell": {"a": 4.031, "c": 11.385}, "sites": [["Sr", "2a", 0, 0, 0], ["Ru", "4d", 0, 0.5, 0.25], ["P", "4e", 0, 0, 0.3492]]}}, "values": {"formation_energy_eV_per_atom": -1.045, "energy_above_hull_meV_per_atom": 0, "cohesive_energy_eV_per_atom": 5.28, "band_gap_eV": 0.0, "states_at_fermi_level_per_eV_per_atom": 0.31, "unenhanced_sommerfeld_coefficient_mJ_per_K2_per_mol_of_atoms": 0.73, "density_g_per_cm3": 6.35, "volume_Å3_per_atom": 18.4, "magnetic_order": "none", "dimensions_of_bonding": 3, "is_polar": false, "nearest_neighbours_Å": {"Ru–P": 2.31, "Sr–P": 3.32}, "neighbours": {"Sr": "8 P at 3.32 Å [SrP₈ cube; 2 more P at 3.96 Å]", "Ru": "4 P at 2.31 Å and 4 Ru at 2.85 Å [RuP₄ tetrahedron, angles 104 to 122°]", "P": "4 Ru at 2.31 Å and 4 Sr at 3.32 Å"}, "shortest_distances_of_other_pairs_Å": {"Sr–Ru": 3.47}, "lowest_mixture_of_other_formulas": [{"formula": "Sr2Ru12P7", "space_group": "P-6", "share_of_atoms": 0.6, "formation_energy_eV_per_atom": -0.657, "structure_is_from": "Alexandria"}, {"formula": "SrP", "space_group": "P-62m", "share_of_atoms": 0.286, "formation_energy_eV_per_atom": -1.251, "structure_is_from": "the Materials Project"}, {"formula": "RuP", "space_group": "Pnma", "share_of_atoms": 0.114, "formation_energy_eV_per_atom": -0.631, "structure_is_from": "the Materials Project"}], "energy_above_that_mixture_meV_per_atom": -221}, "notes_on_the_results": {"notes": ["Through its 8 P, Sr shares faces with 4 Sr, edges with 4 Sr and 8 Ru, and corners with 16 Ru. Through its 4 P, Ru shares edges with 4 Sr and 4 Ru, and corners with 8 Sr and 4 Ru (Ru–P–Ru 122°).", "The relaxed crystal is itself among the listed phases, one from the Materials Project, and the Materials Project or the COD lists a sample in its space group.", "No lower state came from starting with parallel spins."]}, "run_times": {"relaxation_and_ground_state": ["r²SCAN single point, 5 runs (5 atoms): from 6 s (400 k-points, light settings) to 9 s (864 k-points) on 4 vCPUs (AMD EPYC), summing to 40 s.", "r²SCAN relaxation, 2 runs (5 atoms): 10 s (400 k-points, 4 steps) and 14 s (864 k-points, 5 steps) on 4 vCPUs (AMD EPYC).", "r²SCAN single point with band energies (5 atoms, 512 k-points, bands at 187 k-points): 11 s on 4 vCPUs (AMD EPYC).", "Together these used 5.0 vCPU-minutes."]}}